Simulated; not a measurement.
{"formula": "Li2CuP2O7", "space_group": "C2/c", "property": "phonon spectrum", "method": {"name": "harmonic phonons by finite displacements in r²SCAN", "program": "The DFT code for the forces and phonopy 4.13 for the interpolation, with our own scripts for the force constants and sums", "known_error": "In our tests of r²SCAN on magnetic insulators, mostly with a U, the highest optical frequency at Γ, without any longitudinal shift, was typically 1% from the measured one and at worst 35% (17 crystals), and the entropy, which lacks the spins' part, up to 22% too low (4)."}, "notes": ["The force constants are from frozen waves at 6 distinct wavevectors, on a superlattice that is at least 9 Å across.", "The LO–TO splitting is from Born charges and ε∞ found by perturbation theory with PBEsol+U, on the crystal as relaxed in PBEsol+U, with a U of 7 eV on Cu, so the longitudinal modes and the highest frequency are less sure than the rest.", "The optical frequencies at Γ are without the shift of the longitudinal modes.", "On a superlattice under 10 Å across the displacements may be off by 5% or more, since it has few of the long waves on which they rest.", "The sums over the modes are given whether or not the crystal survives to each temperature, and leave out anharmonicity, thermal expansion and the spins' part.", "An instability between the calculated wavevectors could be missed, as could a weak one to a uniform strain.", "The Debye temperature is that of a Debye spectrum with the same mean frequency, and can lie far from the usual one, which rests on the sound waves.", "The dispersion's lines are in the reciprocal axes of the conventional cell, and run from Γ up to the wave that doubles the primitive cell. A point with * is interpolated, which is least sure for the lowest branches, and can make a real mode imaginary. At ζ = 0 the longitudinal modes have their shift for that direction. On a superlattice under 10 Å across, a low mode with * can be off by half or more, as one was in our test of HfVGe.", "Wavevectors q are in the reciprocal axes of the conventional cell.", "The remaining notes are on the crystal's structure and ground state.", "r²SCAN can choose the wrong magnetic order, or give one to a crystal that really has none."], "caution": "The crystal's structure or ground state is in some doubt; see the notes after the results.", "structure": {"cell": {"a": 15.312, "b": 4.887, "c": 8.625, "beta": 114.77}, "sites": [["Li", "8f", 0.1886, 0.1418, 0.051], ["Cu", "4a", 0, 0, 0], ["P", "8f", 0.1013, 0.3662, 0.3139], ["O", "4e", 0, 0.5301, 0.25], ["O", "8f", 0.0988, 0.153, 0.4419], ["O", "8f", 0.1021, 0.2284, 0.1549], ["O", "8f", 0.1795, 0.4262, 0.8886]], "relaxed_in": "r²SCAN", "starting_structure": "a calculated one from the Materials Project"}, "values": {"has_imaginary_modes": false, "highest_frequency_cm-1": 1255, "optical_frequencies_at_gamma_cm-1": [58, 90, 101, 101, 105, 117, 139, 141, 147, 192, 196, 214, 217, 217, 226, 265, 266, 276, 289, 299, 301, 302, 312, 359, 360, 365, 366, 373, 380, 402, 405, 407, 414, 414, 440, 448, 459, 465, 474, 520, 527, 528, 543, 544, 546, 554, 565, 566, 595, 600, 625, 654, 676, 757, 760, 883, 895, 994, 1012, 1035, 1036, 1036, 1051, 1083, 1157, 1177, 1191, 1212, 1223], "highest_longitudinal_frequency_at_gamma_cm-1": 1245, "frequencies_at_zone_boundary_cm-1": {"q = (1, 0, 0)": [45, 64, 65, 83, 95, 100, 109, 128, 131, 140, 142, 147, 183, 192, 198, 208, 210, 213, 240, 266, 273, 302, 304, 321, 322, 337, 337, 348, 361, 365, 369, 381, 390, 407, 410, 411, 414, 419, 442, 451, 472, 487, 500, 525, 526, 537, 569, 570, 577, 579, 584, 600, 628, 639, 655, 657, 758, 761, 877, 925, 991, 1009, 1035, 1036, 1038, 1054, 1083, 1164, 1179, 1217, 1220, 1232], "q = (0, 0, 1/2)": [47, 47, 66, 66, 83, 83, 114, 114, 134, 134, 159, 159, 174, 174, 197, 197, 225, 225, 263, 263, 285, 285, 299, 299, 314, 314, 365, 365, 368, 368, 388, 388, 401, 401, 423, 423, 429, 429, 451, 451, 468, 468, 525, 525, 534, 534, 557, 557, 563, 563, 584, 584, 602, 602, 668, 668, 758, 758, 889, 889, 1002, 1002, 1043, 1043, 1062, 1062, 1139, 1139, 1203, 1203, 1217, 1217], "q = (1, 0, 1/2)": [49, 49, 69, 69, 98, 98, 112, 112, 119, 119, 168, 168, 184, 184, 205, 205, 223, 223, 255, 255, 277, 277, 310, 310, 332, 332, 350, 350, 360, 360, 371, 371, 393, 393, 413, 413, 423, 423, 451, 451, 477, 477, 508, 508, 534, 534, 561, 561, 573, 573, 602, 602, 632, 632, 652, 652, 758, 758, 895, 895, 999, 999, 1044, 1044, 1066, 1066, 1125, 1125, 1199, 1199, 1222, 1222], "q = (1/2, 1/2, 0)": [53, 66, 86, 91, 100, 114, 120, 128, 129, 149, 162, 169, 175, 182, 199, 201, 217, 226, 249, 259, 271, 283, 289, 294, 299, 307, 328, 353, 355, 369, 376, 385, 391, 416, 417, 419, 425, 427, 455, 456, 471, 477, 523, 524, 527, 554, 557, 561, 571, 577, 579, 584, 610, 612, 653, 654, 764, 773, 882, 883, 992, 1014, 1039, 1042, 1047, 1071, 1076, 1135, 1189, 1190, 1229, 1254], "q = (1/2, 1/2, 1/2)": [55, 59, 71, 79, 102, 116, 119, 119, 150, 151, 158, 158, 174, 189, 201, 206, 210, 216, 256, 267, 279, 281, 288, 294, 300, 318, 340, 344, 354, 367, 369, 373, 399, 401, 416, 416, 422, 431, 452, 462, 473, 484, 514, 520, 540, 542, 558, 563, 573, 577, 587, 598, 602, 609, 647, 658, 764, 771, 881, 885, 999, 999, 1035, 1035, 1059, 1060, 1110, 1111, 1184, 1208, 1224, 1251]}, "dispersion_cm-1": {"(ζ, 0, 0)": {"ζ = 0": [0, 0, 0, 58, 90, 101, 101, 105, 117, 139, 142, 147, 192, 197, 214, 217, 217, 226, 265, 266, 276, 289, 299, 301, 302, 312, 359, 361, 365, 369, 373, 380, 402, 405, 407, 414, 418, 440, 448, 459, 465, 475, 520, 527, 540, 543, 546, 554, 559, 566, 576, 600, 625, 649, 654, 676, 757, 760, 883, 923, 994, 1012, 1035, 1036, 1036, 1051, 1083, 1157, 1191, 1212, 1223, 1227], "ζ = 1/2*": [32, 43, 60, 84, 90, 100, 101, 109, 122, 136, 141, 148, 193, 196, 204, 208, 214, 216, 251, 272, 274, 293, 300, 305, 318, 325, 353, 363, 364, 366, 369, 377, 394, 403, 406, 411, 423, 426, 449, 454, 473, 476, 511, 523, 531, 543, 562, 565, 570, 575, 580, 588, 626, 644, 656, 667, 759, 759, 880, 924, 992, 1010, 1035, 1036, 1037, 1053, 1083, 1161, 1183, 1216, 1221, 1230], "ζ = 1": [45, 64, 65, 83, 95, 100, 109, 128, 131, 140, 142, 147, 183, 192, 198, 208, 210, 213, 240, 266, 273, 302, 304, 321, 322, 337, 337, 348, 361, 365, 369, 381, 390, 407, 410, 411, 414, 419, 442, 451, 472, 487, 500, 525, 526, 537, 569, 570, 577, 579, 584, 600, 628, 639, 655, 657, 758, 761, 877, 925, 991, 1009, 1035, 1036, 1038, 1054, 1083, 1164, 1179, 1217, 1220, 1232]}, "(0, ζ, 0)": {"ζ = 0": [0, 0, 0, 58, 90, 101, 101, 105, 117, 141, 141, 147, 192, 196, 214, 217, 218, 226, 265, 266, 276, 289, 299, 301, 302, 313, 360, 361, 365, 366, 373, 401, 402, 405, 409, 414, 414, 448, 459, 465, 474, 488, 520, 527, 528, 543, 544, 546, 554, 565, 566, 595, 600, 625, 654, 676, 760, 770, 883, 895, 994, 1012, 1035, 1036, 1051, 1063, 1083, 1157, 1177, 1212, 1223, 1245], "ζ = 1/2*": [58, 71, 82, 88, 104, 114, 119, 124, 136, 147, 156, 169, 171, 183, 203, 210, 217, 217, 245, 263, 275, 283, 286, 289, 303, 311, 329, 350, 356, 363, 380, 381, 395, 416, 416, 420, 426, 433, 434, 466, 473, 491, 509, 525, 529, 545, 559, 562, 568, 574, 589, 592, 604, 612, 646, 661, 763, 774, 880, 884, 992, 1014, 1039, 1042, 1047, 1071, 1076, 1135, 1182, 1200, 1225, 1255], "ζ = 1": [45, 64, 65, 83, 95, 100, 109, 128, 131, 140, 142, 147, 183, 192, 198, 208, 210, 213, 240, 266, 273, 302, 304, 321, 322, 337, 337, 348, 361, 365, 369, 381, 390, 407, 410, 411, 414, 419, 442, 451, 472, 487, 500, 525, 526, 537, 569, 570, 577, 579, 584, 600, 628, 639, 655, 657, 758, 761, 877, 925, 991, 1009, 1035, 1036, 1038, 1054, 1083, 1164, 1179, 1217, 1220, 1232]}, "(0, 0, ζ)": {"ζ = 0": [0, 0, 0, 58, 90, 101, 101, 105, 117, 139, 141, 147, 192, 198, 214, 217, 219, 226, 265, 266, 277, 289, 301, 301, 302, 312, 359, 362, 365, 373, 380, 400, 402, 405, 407, 414, 437, 440, 448, 459, 465, 476, 520, 527, 530, 543, 544, 546, 554, 566, 574, 595, 600, 625, 654, 676, 757, 760, 883, 897, 994, 1012, 1035, 1036, 1051, 1083, 1124, 1157, 1191, 1204, 1212, 1223], "ζ = 1/4*": [22, 37, 48, 61, 80, 94, 110, 112, 123, 137, 142, 156, 187, 189, 204, 206, 222, 230, 259, 271, 273, 293, 297, 300, 307, 317, 361, 364, 367, 372, 381, 396, 400, 405, 414, 416, 435, 435, 447, 460, 463, 473, 518, 527, 536, 539, 546, 551, 558, 566, 577, 595, 596, 616, 660, 674, 757, 760, 884, 894, 997, 1008, 1038, 1043, 1049, 1077, 1129, 1150, 1196, 1205, 1214, 1221], "ζ = 1/2": [47, 47, 66, 66, 83, 83, 114, 114, 134, 134, 159, 159, 174, 174, 197, 197, 225, 225, 263, 263, 285, 285, 299, 299, 314, 314, 365, 365, 368, 368, 388, 388, 401, 401, 423, 423, 429, 429, 451, 451, 468, 468, 525, 525, 534, 534, 557, 557, 563, 563, 584, 584, 602, 602, 668, 668, 758, 758, 889, 889, 1002, 1002, 1043, 1043, 1062, 1062, 1139, 1139, 1203, 1203, 1217, 1217]}}, "density_of_states": {"bin_width_cm-1": 100, "percent_of_modes": [7, 13, 12, 14, 12, 14, 5, 3, 2, 2, 8, 4, 4]}, "mean_frequency_cm-1": 500, "mean_frequency_by_element_cm-1": {"Li": 424, "Cu": 210, "P": 640, "O": 523}, "debye_temperature_of_the_mean_frequency_K": 959, "widest_gap_cm-1": 103, "branch_groups": [{"branches": 56, "range_cm-1": [0, 675], "kinetic_energy_percent": {"O": 55, "Li": 21, "P": 13, "Cu": 11}}, {"branches": 2, "range_cm-1": [756, 774], "kinetic_energy_percent": {"O": 53, "P": 45}}, {"branches": 2, "range_cm-1": [877, 925], "kinetic_energy_percent": {"O": 79, "P": 21}}, {"branches": 2, "range_cm-1": [991, 1014], "kinetic_energy_percent": {"O": 95}}, {"branches": 6, "range_cm-1": [1034, 1167], "kinetic_energy_percent": {"O": 68, "P": 32}}, {"branches": 4, "range_cm-1": [1177, 1255], "kinetic_energy_percent": {"O": 58, "P": 42}}], "zero_point_energy_meV_per_atom": 93.0, "vibrational_free_energy_meV_per_atom": {"50 K": 93, "100 K": 92, "200 K": 84, "298 K": 71, "600 K": 0, "1000 K": -146}, "vibrational_entropy_J_per_K_mol_atoms": {"50 K": 1.2, "100 K": 3.9, "200 K": 10.0, "298 K": 15.7, "600 K": 29.0, "1000 K": 40.5}, "isochoric_heat_capacity_J_per_K_mol_atoms": {"50 K": 2.4, "100 K": 5.9, "200 K": 12.1, "298 K": 16.0, "600 K": 21.5, "1000 K": 23.5}, "isochoric_specific_heat_at_298_K_J_per_g_K": 0.766, "mean_on_site_force_constant_N_per_m": {"Li": 80, "Cu": 238, "P": 1025, "O": 371}, "rms_displacement_along_one_axis_at_298_K_Å": {"Li": 0.115, "Cu": 0.101, "P": 0.083, "O": 0.112}, "rms_displacement_along_one_axis_at_0_K_Å": {"Li": 0.082, "Cu": 0.045, "P": 0.042, "O": 0.061}, "rms_displacement_by_axis_at_298_K_Å": {"Li": {"a": 0.096, "b": 0.118, "c": 0.125}, "Cu": {"a": 0.081, "b": 0.111, "c": 0.105}, "P": {"a": 0.075, "b": 0.084, "c": 0.09}, "O": {"a": 0.09, "b": 0.118, "c": 0.122}}}, "ground_state": {"method": "r²SCAN", "program": "dft", "energy_above_hull_meV_per_atom": 0, "magnetic_order": "antiferromagnetic"}, "notes_on_the_results": {"notes": ["The zone's boundary is listed only where a wave doubles the cell. The softest mode there has 43% of its kinetic energy on Cu, 38% on O and 17% on P, and moves the atoms mostly along c. Cu moves furthest.", "The forces are those of its calculated antiferromagnetic order at 0 K.", "The remaining notes are on the crystal's structure and ground state.", "Learned potentials relaxed some other structures of this formula and put them higher, and DFT didn't calculate them, so one may still be lower.", "Without a U, the gap in r²SCAN of a compound with moments on an open d shell can be several times too narrow."]}, "run_times": {"this_property": ["r²SCAN single point, 174 runs (spin-polarised): from 16 s (24 atoms, 80 k-points) to 65 s (48 atoms, 40 k-points) on 16 vCPUs (AMD EPYC), summing to 2.1 h.", "PBEsol+U single point, 4 runs (24 atoms, spin-polarised): from 13 s (24 k-points, light settings) to 29 s (36 k-points) on 4 vCPUs (AMD EPYC), summing to 80 s.", "PBEsol+U single point (24 atoms, 160 k-points, spin-polarised): 26 s on 16 vCPUs (AMD EPYC).", "PBEsol+U search for the lowest filling of the orbitals, 2 runs (24 atoms, 9 k-points, spin-polarised, light settings): 11 to 14 s each on 4 vCPUs (AMD EPYC).", "PBEsol+U relaxation (24 atoms, 36 k-points, spin-polarised, 7 steps): 19 s on 16 vCPUs (AMD EPYC).", "PBEsol+U single point with band energies, 2 runs (24 atoms, 160 k-points, spin-polarised): 40 s (bands at 111 k-points) and 52 s (bands at 146 k-points) on 16 vCPUs (AMD EPYC).", "PBEsol+U DFPT permittivity and Born charges with their ground state (24 atoms, 60 k-points, further k-points of its own for the field's response, spin-polarised): 75 s on 16 vCPUs (AMD EPYC).", "phonopy, phonon spectrum and thermal properties from given force constants (24 atoms): 31 s on 4 vCPUs (Intel Xeon).", "phonopy, phonon density of states from given force constants (24 atoms): 12 s on 4 vCPUs (Intel Xeon).", "phonopy, phonon dispersion from given force constants (24 atoms): 2 s on 4 vCPUs (Intel Xeon).", "Together these used 34 vCPU-hours."]}}